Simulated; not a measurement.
{"formula": "Tl3GdBr6", "space_group": "C2", "property": "band gap", "method": {"name": "HSE06, without phonons or spin–orbit coupling, but for the values that name the coupling", "program": "dft", "known_error": "In our tests on ten halides of Tl or Pb, HSE06 without spin–orbit coupling missed the measured gap by 0.3 eV on average, either way."}, "notes": ["The least direct gap is taken within one spin.", "That is with the moments along c, and is only an estimate, since a magnet's band edges may be other states in the two methods.", "Coordinates of k are in the reciprocal axes of the conventional cell.", "The remaining notes are on the crystal's structure and ground state.", "r²SCAN+rVV10 can choose the wrong magnetic order, or give one to a crystal that really has none."], "caution": "The crystal's structure or ground state is in some doubt; see the notes after the results.", "structure": {"cell": {"a": 8.029, "b": 13.914, "c": 7.384, "beta": 112.96}, "sites": [["Tl", "2a", 0, 0, 0], ["Tl", "2a", 0, 0.3323, 0], ["Tl", "2b", 0, 0.8444, 0.5], ["Gd", "2a", 0, 0.662, 0], ["Br", "4c", 0.2058, 0.6631, 0.7629], ["Br", "4c", 0.2334, 0.8066, 0.2372], ["Br", "4c", 0.2297, 0.52, 0.2436]], "relaxed_in": "r²SCAN+rVV10", "starting_structure": "a calculated one, made by putting other elements into a structure from the Materials Project or the Crystallography Open Database and relaxing it with the learned potential PET-OMat"}, "values": {"band_gap_eV": 3.9, "gap_type": "indirect", "valence_top_at": "zone-boundary point k = (0, 1, 0)", "conduction_bottom_at": "Γ", "least_direct_gap_eV": 4.05, "least_direct_gap_at": "Γ", "band_gap_with_spin_orbit_eV": 3.69}, "ground_state": {"method": "r²SCAN+rVV10", "program": "dft", "energy_above_hull_meV_per_atom": 73, "band_gap_eV": 2.88, "band_gap_with_spin_orbit_eV": 2.67, "magnetic_order": "ferromagnetic", "kind_of_order_is_decided_in_this_method": false}, "notes_on_the_results": {"notes": ["Both edges belong to the majority spin.", "The gap with spin–orbit coupling is HSE06's, less the 0.21 eV that the coupling takes from the gap in r²SCAN+rVV10 on this structure.", "The remaining notes are on the crystal's structure and ground state.", "Another structure of this formula, one built by analogy with a form of Tl₃YBr₆, in space group P2_1/c, lies 37 meV per atom below the crystal.", "The magnetic order is undecided, since the lowest states are too close to rank with confidence. The spins lie 7.4 Å or more apart and hardly couple, so they would be paramagnetic at all but the lowest temperatures."]}, "run_times": {"this_property": ["HSE06 single point with band energies (10 atoms, 3×3×3 k-mesh, bands at 8 k-points, spin-polarised): 44 s on 16 vCPUs (Intel Xeon Platinum 8488C)."]}}